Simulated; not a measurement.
{"formula": "K2Ag2Te3", "space_group": "Cmcm", "property": "orbital make-up of the electronic states", "method": {"name": "r²SCAN+rVV10, with Löwdin's projections of the states", "program": "our DFT code", "known_error": "In our tests on 61 crystals, our DFT code and VASP agreed within 0.05 eV on a centre and 1 point on a share nine times in ten, but another choice of orbitals often changes a share by 10 to 60% of itself, and typically moves a centre by 0.1 eV, or by 0.3 for an early metal's d and 0.7 for a metal's p."}, "notes": ["Our DFT code projects the states on free atoms' orbitals, made orthogonal by Löwdin's method, and our own script averages over energy, so counts and shares are approximate.", "A shell's centre is the mean energy of the middle 80% of its filled states, over all its element's atoms, and its marks are the means around their 10% and 90% points. Its count includes its share of the bonds, so a formally empty shell has one too.", "Energies are from the Fermi level, and states are counted down to −12 eV, or −17 for K 3p, Te 5s and Te 5p. A shell may have gaps between its marks, so its centre is a mean and needn't be a level. Weight in a distant band can pull a mark far out, and the centre too.", "Densities of states are of both spins, and are converged to about 5%, except beside narrow peaks and in dips. Those at the Fermi level are averaged over about 0.1 eV, so beside a steep edge they take in its tail.", "The empty d shell of K isn't projected on, though those of Ca, Sr and Ba are. So the other atoms' figures take in part of that weight, and can read up to about a fifth higher than they would beside one of those three.", "The rest of the states lies in shells that aren't named, such as most elements' outer s, or in no orbital, as between the atoms. Most metals' empty p shells aren't projected on, so their neighbours' counts and shares take in part of that weight.", "These states are calculated without spin–orbit coupling, which would split Te 5p.", "The remaining notes are on the crystal's structure and ground state.", "r²SCAN+rVV10 puts Cu's and Ag's filled d levels too high, so such a compound's gap is typically 0.6 to 1.1 eV too narrow, and can close."], "values": {"filled_shells": {"K 3p": {"electrons_per_atom": 6.0, "centre_eV": -14.66, "lower_mark_eV": -15.1, "upper_mark_eV": -14.3}, "Ag 4d": {"electrons_per_atom": 9.9, "centre_eV": -4.36, "lower_mark_eV": -5.1, "upper_mark_eV": -3.0}, "Te 5s": {"electrons_per_atom": 1.8, "centre_eV": -11.22, "lower_mark_eV": -12.3, "upper_mark_eV": -8.5}, "Te 5p": {"electrons_per_atom": 4.8, "centre_eV": -2.64, "lower_mark_eV": -5.0, "upper_mark_eV": -0.9}}, "states_at_the_fermi_level_per_eV_per_atom": 0.075, "mean_states_per_eV_per_atom_in_ranges_from_the_fermi_level": {"−1.5 to 0 eV": 0.47, "−0.3 to 0 eV": 0.055, "0 to 0.3 eV": 0.15, "0 to 1.5 eV": 0.14}, "shares_at_the_fermi_level_percent": {"Te 5p": 77, "Ag 4d": 8, "Te 5s": 6, "the rest": 10}, "states_at_the_fermi_level_per_eV_per_atom_of_its_element": {"Ag 4d": 0.021, "Te 5s": 0.01, "Te 5p": 0.14}}, "structure": {"cell": {"a": 5.016, "b": 24.326, "c": 7.066}, "sites": [["K", "4c", 0, 0.0206, 0.25], ["K", "4c", 0, 0.8333, 0.25], ["Ag", "8f", 0, 0.3042, 0.5513], ["Te", "4c", 0, 0.2256, 0.25], ["Te", "8f", 0, 0.4154, 0.0504]], "relaxed_in": "r²SCAN+rVV10", "starting_structure": "a calculated one from the Alexandria database"}, "ground_state": {"method": "r²SCAN+rVV10", "program": "our DFT code", "energy_above_hull_meV_per_atom": 45, "magnetic_order": "none"}, "notes_on_the_results": {"notes": ["Within 1.5 eV of the Fermi level the density of states, per eV and atom and averaged over about 0.1 eV, is highest (0.76) at −0.90 eV. Within 1.5 eV of the Fermi level it is lowest (0.051) at −0.10 eV."]}, "run_times": {"this_property": ["Our DFT code, r²SCAN+rVV10 single point with density of states (14 atoms, 245 k-points, 1,960-point k-mesh for the density of states): 90 s on 16 vCPUs (Intel Xeon)."]}}